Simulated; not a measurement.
{"formula": "Ca3SiO4Cl2", "space_group": "P2_1/c", "property": "orbital make-up of the electronic states", "method": {"name": "r²SCAN, with Löwdin's projections of the states", "program": "our DFT code", "known_error": "In our tests on 61 crystals, our DFT code and VASP agreed within 0.05 eV on a centre and 1 point on a share nine times in ten, but another choice of orbitals often changes a share by 10 to 60% of itself, and typically moves a centre by 0.1 eV, or by 0.3 for an early metal's d and 0.7 for a metal's p."}, "notes": ["Our DFT code projects the states on free atoms' orbitals, made orthogonal by Löwdin's method, and our own script averages over energy, so counts and shares are approximate.", "A shell's centre is the mean energy of the middle 80% of its filled states, over all its element's atoms, and its marks are the means around their 10% and 90% points. Its count includes its share of the bonds, so a formally empty shell has one too.", "What a shell has below the lowest energy that is counted, as in the 2s bands of N, O and F, is left out, so its count can be short.", "Energies are from the valence-band top, and states are counted down to −12 eV. A shell may have gaps between its marks, so its centre is a mean and needn't be a level. Weight in a distant band can pull a mark far out, and the centre too.", "The shares of the highest filled and the lowest empty state are means over any states that are degenerate with them. Those within 0.3 eV can differ, since a flatter band nearby can outweigh that state.", "The empty d shell of Ca is projected on for the shares, and not for the counts.", "The d shell of Ca is wide enough to take in part of the neighbours' states, so its weight in the filled states can be too high.", "The remaining notes are on the crystal's structure and ground state.", "The gap in r²SCAN is typically 20 to 30% too narrow, by our tests."], "caution": "Some of these results are doubtful; see the notes after them.", "structure": {"cell": {"a": 9.806, "b": 6.716, "c": 10.853, "beta": 105.72}, "sites": [["Ca", "4e", 0.0732, 0.2179, 0.388], ["Ca", "4e", 0.3038, 0.7412, 0.4548], ["Ca", "4e", 0.4198, 0.0422, 0.7282], ["Si", "4e", 0.3805, 0.2498, 0.4699], ["O", "4e", 0.2664, 0.0833, 0.8939], ["O", "4e", 0.2793, 0.0695, 0.4957], ["O", "4e", 0.4842, 0.1975, 0.3799], ["O", "4e", 0.4849, 0.1878, 0.1086], ["Cl", "4e", 0.0087, 0.203, 0.6243], ["Cl", "4e", 0.2173, 0.6767, 0.6826]], "relaxed_in": "r²SCAN", "starting_structure": "a measured one from the Crystallography Open Database"}, "values": {"filled_shells": {"Si 3p": {"electrons_per_atom": 0.9, "centre_eV": -3.31, "lower_mark_eV": -3.7, "upper_mark_eV": -2.2}, "O 2p": {"electrons_per_atom": 5.3, "centre_eV": -1.75, "lower_mark_eV": -4.0, "upper_mark_eV": -0.3}, "Cl 3p": {"electrons_per_atom": 5.8, "centre_eV": -1.98, "lower_mark_eV": -3.0, "upper_mark_eV": -1.1}}, "shares_within_0.3_eV_of_the_valence_band_top_percent": {"O 2p": 92, "Ca 3d": 4, "Cl 3p": 2, "the rest": 1}, "shares_within_0.3_eV_of_the_conduction_band_bottom_percent": {"Ca 3d": 55, "O 2p": 1, "Cl 3p": 1, "the rest": 42}, "shares_of_the_highest_filled_state_percent": {"O 2p": 95, "Ca 3d": 4, "the rest": 1}, "shares_of_the_lowest_empty_state_percent": {"Ca 3d": 25, "Cl 3p": 1, "the rest": 73}}, "ground_state": {"method": "r²SCAN", "program": "our DFT code", "energy_above_hull_meV_per_atom": 0, "magnetic_order": "none"}, "notes_on_the_results": {"notes": ["The rest of the states lies in shells that aren't named, such as most elements' outer s, or in no orbital, as between the atoms. At the conduction-band bottom it is so large that the named shells are a poor description. Most metals' empty p shells aren't projected on, so their neighbours' counts and shares take in part of that weight."]}, "run_times": {"this_property": ["Our DFT code, r²SCAN single point with density of states, 2 runs (40 atoms, 36 k-points, 324-point k-mesh for the density of states): 2.0 min each on 16 vCPUs (AMD EPYC).", "Of these, the runs added for the analysis of the shells (methods run: r²SCAN) used 32 vCPU-minutes.", "Of these, the runs added for the analysis of the band edges (methods run: r²SCAN) used 33 vCPU-minutes.", "A calculation may also rest on runs that weren't added for it."]}}